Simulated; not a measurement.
{"formula": "ZrP2S6", "space_group": "P4_2/m", "property": "point defect", "of": {"defect": "interstitial H"}, "method": {"name": "r²SCAN supercell at one k-point, searched from several starting structures in PBEsol, corrected for its size, and set against HSE06's band edges", "program": "VASP 6.6.1, with our DFT code for the band edges and the permittivity, and pydefect 0.10.1 for the correction", "known_error": "Hydrogen's levels were 0.07 eV from measured ones on average in eight semiconductors; formation energies were 0.5 eV off for Schottky and Frenkel pairs, nearly all in halides, and a like calculation of neutral oxygen vacancies was 0.8 eV off."}, "notes": ["Charges from +1 to −1 were calculated, in a supercell of 54 atoms whose images lie 9.6 Å apart. There, at one mean-value k-point, away from Γ, VASP relaxed 13 defect structures with PBEsol, and then, with r²SCAN, the best at each charge that the defect held. A relaxation stops, often at its first step in the second functional, once it is predicted to gain under 4 meV more in the first or 8 meV in the second, and that gain is counted. One that runs out of steps may have up to 50 meV left. The size correction (after Kumagai and Oba) uses a static permittivity of 7.3 to 11.9 by axis.", "Only its likeliest places were calculated, so a lower one may have been missed. Only the nearest neighbours are listed, so longer bonds may be left out. HSE06 often makes so wide a gap too narrow, by a few tenths of an eV or, in the widest, by over 2 eV, so levels may lie further from one edge or both than is given, and one just inside the true gap may be missed. The edges' error also passes into the formation energies of charged states, and of those with a shallow or localised carrier.", "The remaining notes are on the crystal's structure and ground state.", "The gap in r²SCAN is typically 20 to 30% too narrow, by our tests."], "caution": "Some of these results are doubtful; see the notes after them.", "structure": {"cell": {"a": 6.8, "c": 9.548}, "sites": [["Zr", "2e", 0, 0, 0.25], ["P", "4j", 0.0554, 0.3431, 0], ["S", "4j", 0.1807, 0.8405, 0], ["S", "8k", 0.207, 0.3066, 0.1791]], "relaxed_in": "r²SCAN", "starting_structure": "a calculated one from the Materials Project"}, "values": {"host_band_gap_eV": 2.5, "stable_charges": [1, -1], "transition_levels": [{"charges": "+1/-1", "above_valence_band_eV": 1.81, "below_conduction_band_eV": 0.69}], "formation_energy_with_fermi_level_at_valence_band_top_eV": {"+1": -0.05, "-1": 3.58}, "formation_energy_with_fermi_level_in_mid_gap_eV": 1.2, "growth_for_these_energies": {"favours_the_defect": "most", "chemical_potentials_from_elements_at_0_K_eV": {"H": -0.71}, "in_equilibrium_with": ["H₂ gas at 1000 K and 1 bar"]}}, "ground_state": {"method": "r²SCAN", "program": "our DFT code", "energy_above_hull_meV_per_atom": 0, "magnetic_order": "none"}, "notes_on_the_results": {"notes": ["Aligned by the mean electrostatic potential, HSE06's valence-band top lies 0.38 eV below r²SCAN's, and its conduction-band bottom 0.21 eV above r²SCAN's, whose gap is 1.92 eV with the supercell's settings. Unless it is said below, a deep level stays put while those edges move, so its depth changes by that edge's shift.", "The level (+1/−1) takes more than one electron at once (negative U), and there the charge 0 lies 0.23 eV higher with its electron self-trapped (and its self-interaction taken out).", "At a charge of +1, it has 1 S at 1.36 Å. At a charge of −1, it has 1 P at 1.44 Å, and one P atom has moved 0.7 Å towards it.", "The following capture's numbers are only for information, and aren't settled, since one of its two states is never stable. At a charge of 0 the defect can capture a hole from the valence-band top, which frees 2.04 eV. The atoms then move, by 1.9 amu^½ Å in mass-weighted distance, and give 0.31 eV to phonons, so the emission peaks at 1.73 eV. Of that relaxation, 0.11 eV is the correction for the cell's size, mostly for the ions' polarisation beyond it. The motion and its forces are only those within the cell. By the forces that set off that motion, the phonons' mean energy is 49 meV, and so the Huang–Rhys factor is 6.4. That makes the band 0.29 eV wide at half its height in the cold, and 0.34 eV at 300 K. The two states' parabolas cross 2.4 eV up, which is the classical barrier to capture without light. Any error in HSE06's gap passes into these energies. This capture is at the level (+1/0), 2.04 eV above the valence-band top and 0.46 eV below the conduction-band bottom. That isn't among the levels above, since the state at a charge of 0 misses being stable by 0.23 eV where it comes nearest. In that state the electron traps itself. 55% of its orbital is on one Zr, with 7% on one P nearby. The Zr's 8 bonds to S, of 2.55 to 2.97 Å, change by between −0.15 and +0.07 Å.", "With the Fermi level at the valence-band top, the formation energy is 1.99 eV at a charge of 0. By these runs that charge is never stable.", "H₂ is taken as no richer than at 1000 K and 1 bar, and all else is at 0 K. Steam and hydrogen's other gaseous compounds are counted only as solids at 0 K, so in a crystal that hydrogen reduces easily the true formation energy is higher. With the Fermi level less than 0.05 eV above the valence-band top its energy is below zero, so it would form until it had pushed the Fermi level back.", "Another form of this crystal is 1 meV per atom lower, so this one may be unstable to a distortion that this supercell can't hold."]}, "run_times": {"this_property": ["Our DFT code, r²SCAN single point (18 atoms, 36 k-points): 9 s on 4 vCPUs (AMD EPYC).", "Our DFT code, HSE06 single point with band energies (18 atoms, 32 k-points, bands at 2 k-points): 99 s on 16 vCPUs (AMD EPYC).", "Our DFT code, r²SCAN single point with band energies (18 atoms, 54 k-points, bands at 4 k-points): 12 s on 4 vCPUs (AMD EPYC).", "Our DFT code, r²SCAN DFPT Γ-point phonons, permittivity and Born charges with their ground state (18 atoms, 36 k-points, further k-points of its own for the field's response): 63 s on 16 vCPUs (AMD EPYC).", "pydefect, finite-size charge corrections, 34 runs: 2 to 5 s each on 4 vCPUs, summing to 1.8 min.", "Its runs, timed or not, include those on the perfect crystal, and any on an element, but not those behind its hull of competing phases."]}}